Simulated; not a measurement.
{"formula": "NbCo3Ga2", "space_group": "P4/mmm", "property": "Bader charges", "method": {"name": "r²SCAN, with Bader's analysis of the density", "program": "our DFT code", "known_error": "In our tests on over 100 crystals, our DFT code's and VASP's mean charges of an element differed by 0.01 e in the median, and by about 0.3 e at most, in perchlorates, where our DFT code's match a calculation with all the electrons."}, "notes": ["Sites are numbered by element in the order of the structure's list, and are given only where an element's atoms differ by 0.05 e or more.", "A Bader charge is not an oxidation state: in a salt it's usually smaller, and in an alloy it also counts how the atoms share the space.", "Our own script averages the atoms' charges, and gives any maximum of the density on a bond between two like atoms of a non-metal or metalloid to those atoms.", "Electrons between the atoms, as in an electride, count as an atom's unless the density has a maximum there.", "The remaining notes are on the crystal's structure and ground state.", "r²SCAN puts the magnetic metals Cr, Fe and Co too low in energy beside many of their compounds, so one that has been made can seem unstable, most of all where that element is among its competing phases.", "r²SCAN can give a metal moments that are too large, or that the real one lacks, and can choose the wrong order."], "structure": {"cell": {"a": 2.852, "c": 9.355}, "sites": [["Nb", "1a", 0, 0, 0], ["Co", "1d", 0.5, 0.5, 0.5], ["Co", "2h", 0.5, 0.5, 0.1877], ["Ga", "2g", 0, 0, 0.3431]], "relaxed_in": "r²SCAN", "starting_structure": "a guess, made by putting other elements into a known structure and scaling its cell"}, "values": {"mean_charges_e": {"Nb": 0.87, "Co": -0.45, "Ga": 0.24}, "charges_of_unlike_sites_e": {"Co1": -0.33, "Co2": -0.51}, "mean_basin_volumes_Å3": {"Nb": 13.9, "Co": 12.8, "Ga": 11.9}}, "ground_state": {"method": "r²SCAN", "program": "our DFT code", "energy_above_hull_meV_per_atom": 114, "magnetic_order": "antiferromagnetic"}, "run_times": {"this_property": ["Our DFT code, r²SCAN single point with Bader charges (12 atoms, 576 k-points, spin-polarised): 26 s on 16 vCPUs (AMD EPYC)."]}}